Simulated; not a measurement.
{"formula": "Rb2CeW3O12", "space_group": "R-3m", "property": "band gap", "method": {"name": "HSE06, without phonons or spin–orbit coupling, but for the values that name the coupling", "program": "dft", "known_error": "In our three tests on gaps that end in an empty f level, HSE06 without spin–orbit coupling lay 0 to 1.1 eV above the measured optical gap."}, "notes": ["The change that spin–orbit coupling makes to the gap is from HSE06 made self-consistent with it.", "Coordinates of k are in the reciprocal axes of the conventional cell."], "structure": {"cell": {"a": 7.365, "c": 18.797}, "sites": [["Rb", "6c", 0, 0, 0.3716], ["Ce", "3a", 0, 0, 0], ["W", "9d", 0.5, 0, 0.5], ["O", "18h", 0.122, 0.878, 0.1779], ["O", "18h", 0.1445, 0.8555, 0.9325]], "relaxed_in": "r²SCAN", "starting_structure": "a calculated one from the Alexandria database"}, "values": {"band_gap_eV": 3.33, "gap_type": "direct", "valence_top_at": "zone-boundary point k = (0, 0, 1.5)", "conduction_bottom_at": "zone-boundary point k = (0, 0, 1.5)", "least_direct_gap_eV": 3.33, "band_gap_with_spin_orbit_eV": 3.25, "least_direct_gap_with_spin_orbit_eV": 3.25}, "ground_state": {"method": "r²SCAN", "program": "dft", "energy_above_hull_meV_per_atom": 64, "band_gap_eV": 2.17, "band_gap_with_spin_orbit_eV": 2.04, "magnetic_order": "none"}, "run_times": {"this_property": ["HSE06 single point with band energies, 2 runs (18 atoms): 36 s (16 k-points, bands at 1 k-point) and 96 s (3×3×3 k-mesh, bands at 3 k-points) on 16 vCPUs (Intel Xeon).", "HSE06+SOC single point with band energies (18 atoms, 16 k-points, bands at 1 k-point): 2.9 min on 16 vCPUs (Intel Xeon).", "Together these used 82 vCPU-minutes."]}}